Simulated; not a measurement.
{"formula": "Cu2O(SO4)", "space_group": "C2/m", "property": "lattice thermal conductivity", "of": {"temperature_K": 300}, "method": {"name": "the phonons' Boltzmann equation by relaxation times, with three-phonon and isotope scattering but none by spins, and wave-like tunnelling between branches, on forces from r²SCAN", "program": "The DFT code and phono3py 4.13, with our own scripts for the force constants", "known_error": "In our tests near 300 K, some in PBEsol, crystals that were too anharmonic for this method or had imaginary modes came out at 0.3 to 4 times the measured value."}, "notes": ["An element's sites are numbered in the order in which the structure lists them.", "Wavevectors q are in the reciprocal axes of the conventional cell.", "The remaining notes are on the crystal's structure and ground state.", "r²SCAN can choose the wrong magnetic order, or give one to a crystal that really has none."], "caution": "Some of these results are doubtful; see the notes after them.", "structure": {"cell": {"a": 9.352, "b": 6.302, "c": 7.67, "beta": 122.55}, "sites": [["Cu", "4e", 0.25, 0.25, 0], ["Cu", "4i", 0.0723, 0, 0.2183], ["S", "4i", 0.4014, 0, 0.6842], ["O", "4i", 0.1505, 0, 0.0214], ["O", "4i", 0.2975, 0, 0.4571], ["O", "4i", 0.3012, 0, 0.7782], ["O", "8j", 0.0137, 0.3076, 0.7494]], "relaxed_in": "r²SCAN", "starting_structure": "a measured one from the Crystallography Open Database"}, "values": {"conductivity_W_per_m_K": null}, "ground_state": {"method": "r²SCAN", "program": "dft", "energy_above_hull_meV_per_atom": 17, "magnetic_order": "antiferromagnetic"}, "notes_on_the_results": {"notes": ["The conductivity isn't settled, since the fitted force constants give imaginary phonons, among them one of 11i cm⁻¹ at q = (2/3, 0, −2/3) (in the Brillouin zone of C2/m), moving the atoms mostly along b, with 71% of its kinetic energy on Cu (40% on Cu2 and 31% on Cu1) and 22% on O, so the crystal may be unstable at 0 K in this method, though the error from the fit or the k-points can be as large in a soft mode.", "With the imaginary modes simply left out, phono3py gives 1.9 W/(m K) at 300 K, as a mean over directions, with principal values from 0.95 to 3.0. That is by relaxation times and tunnelling, and without four-phonon scattering. It may be far off, and counts as no value. In our test in DFT, five real crystals with modes of up to 110i cm⁻¹ came out at 0.3 to 1.9 times their measured conductivities.", "The forces are those of the antiferromagnetic state that was calculated, at 0 K. Its spins then have less symmetry than the crystal, so the fit averages the force constants over their domains, and misses the harmonic forces by 1.0%. Heat that the spins carry is left out, and so is their scattering of phonons. That scattering would lower the lattice's part, above all where the spins are disordered. In our test at 300 K, MnF₂, MnO and MnTe, and NiO and Fe₂O₃ with a U, came out at 0.7 to 1.4 times their measured conductivities, but Cr₂O₃ at 3.4 times.", "Its harmonic spectrum, by frozen waves, leaves it unsettled whether any mode is imaginary. The lowest came out at 8i cm⁻¹ at the zone-boundary point q = (1, 0, 0).", "The remaining notes are on the crystal's structure and ground state.", "In its magnetic order, a distortion shifts atoms by up to 0.02 Å, which is averaged out in the structure that is given.", "Without a U, the gap in r²SCAN of a compound with moments on an open d shell can be several times too narrow."]}, "run_times": {"this_property": ["Drawing of randomly displaced supercells: 4 s on 4 vCPUs (Intel Xeon).", "r²SCAN single point, 50 runs (spin-polarised): from 35 s (96 atoms, 6 k-points) to 3.5 min (160 atoms, 12 k-points) on 16 vCPUs, summing to 66 min.", "PBEsol+U single point, 2 runs (32 atoms, 24 k-points, spin-polarised): 26 to 34 s each on 4 vCPUs (AMD EPYC).", "PBEsol+U single point (32 atoms, 100 k-points, spin-polarised): 35 s on 16 vCPUs (AMD EPYC).", "PBEsol+U search for the lowest filling of the orbitals (32 atoms, 8 k-points, spin-polarised, light settings): 29 s on 4 vCPUs (AMD EPYC).", "PBEsol+U relaxation (32 atoms, 24 k-points, spin-polarised, 6 steps): 21 s on 16 vCPUs (AMD EPYC).", "PBEsol+U single point with band energies, 3 runs (32 atoms, 100 k-points, spin-polarised): from 35 s (bands at 10 k-points) to 87 s (bands at 84 k-points) on 16 vCPUs (AMD EPYC), summing to 2.9 min.", "PBEsol+U DFPT permittivity and Born charges with their ground state (32 atoms, 48 k-points, 64-point k-mesh for the field's response in a reduced basis, spin-polarised): 12 min on 16 vCPUs (AMD EPYC).", "phono3py, harmonic phonons, after a fit of force constants to given forces (16 atoms, 490 q-points): 92 s on 16 vCPUs (Intel Xeon).", "phono3py, phonon Boltzmann transport by relaxation times with three-phonon scattering, after a fit of force constants to given forces (16 atoms, 490 q-points): 3.8 min on 16 vCPUs (Intel Xeon).", "Together these used 23 vCPU-hours."]}}